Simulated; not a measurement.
{"formula": "NbNiRh2", "space_group": "P4/mmm", "property": "magnetic ground state among collinear orders", "method": {"name": "r²SCAN", "program": "dft", "known_error": "On metals of V to Ni other than oxides and halides in our tests, it told rightly whether a magnet has a net moment or is an antiferromagnet in 82 of 96, made strong magnets' net moments 14% too large on average, and gave moments to 13 of 22 that have no magnetic order. Its competing phases and elements may have used any of our builds. Put on one zero, their energies agreed within 0.13 meV per atom in nine of ten, but about one magnetic run in fifty ended in another state."}, "notes": ["The moments are spins alone, and a site's is that within a sphere whose radius is about 0.4 of its atom's shortest bond.", "Moments that are too large can reverse the polarisation's sign, as they do in iron.", "In our tests r²SCAN made most magnetic metals' net moments too large, a few by over half. A weak moment can be several times too large, and even a large one may not be real."], "caution": "Some of these results are doubtful; see the notes after them.", "values": {"magnetic_order": "ferromagnetic", "kind_of_order_is_decided_in_this_method": true, "net_moment_μB_per_formula_unit": 0.67, "magnetisation_T": 0.14, "site_moments_μB": {"Nb": -0.1, "Ni": 0.49, "Rh": 0.2}, "spin_polarisation_at_fermi_level_percent": -57, "list_of_orders": [{"order": "parallel spins", "energy_meV_per_magnetic_atom": 0}, {"order": "spins opposed in all of the Ni–Ni pairs at 3.69 Å and all at 3.86 Å (0.3 μB on Ni and no moment on Rh)", "energy_meV_per_magnetic_atom": 39}, {"order": "spins opposed in all of the Ni–Ni pairs at 3.69 Å and none at 3.86 Å (0.3 μB on Ni and no moment on Rh)", "energy_meV_per_magnetic_atom": 40}, {"order": "no moments", "energy_meV_per_magnetic_atom": 42}]}, "structure": {"cell": {"a": 3.862, "c": 3.688}, "sites": [["Nb", "1a", 0, 0, 0], ["Ni", "1c", 0.5, 0.5, 0], ["Rh", "2e", 0, 0.5, 0.5]], "relaxed_in": "r²SCAN", "starting_structure": "a calculated one from the Alexandria database"}, "ground_state": {"method": "r²SCAN", "program": "dft", "energy_above_hull_meV_per_atom": 2}, "notes_on_the_results": {"notes": ["By their coarse meshes of k-points, the list's energies can be several meV off.", "The polarisation is averaged over about 0.1 eV, and is negative since it favours the minority spin.", "This is the lowest state found from 11 collinear starts. The list's distances and energies, per Ni, are from rougher runs with fewer k-points, on the structure relaxed from parallel spins. With the two compared states relaxed and with the full k-points, the best other state lies 38 meV per Ni higher."]}}